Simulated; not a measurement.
{"formula": "La3In2Ge", "space_group": "P-3m1", "property": "relaxed structure and formation energy", "method": {"name": "r²SCAN", "program": "dft", "known_error": "On alloys and other crystals with few anions or none in our tests, it missed measured formation enthalpies by 0.05 eV per atom and volumes by 1.5% on average. Its competing phases and elements may have used any of our builds. Put on one zero, their energies agreed within 0.13 meV per atom in nine of ten, but about one magnetic run in fifty ended in another state."}, "notes": ["A learned potential took the relaxation's first steps, and DFT finished it. No distortion of lower symmetry was looked for, except any that an order of spins or orbitals brings, so the crystal may be unstable against one.", "The hull is built from a list of measured and predicted phases of these elements, in the same method. Most of those were relaxed by a learned potential and then loosely by DFT, which in a few left the potential's cell as it was.", "The states at the Fermi level are averaged over about 0.1 eV.", "A label such as La1 counts that element's sites, in the structure's order.", "The formation energy is relative to double hcp La, tetragonal In and diamond Ge.", "Our list of phases has no other structure of this formula, so none was compared."], "values": {"formation_energy_eV_per_atom": -0.68, "energy_above_hull_meV_per_atom": 107, "cohesive_energy_eV_per_atom": 4.09, "band_gap_eV": 0.0, "states_at_fermi_level_per_eV_per_atom": 0.46, "unenhanced_sommerfeld_coefficient_mJ_per_K2_per_mol_of_atoms": 1.08, "density_g_per_cm3": 6.81, "volume_Å3_per_atom": 29.21, "magnetic_order": "none", "dimensions_of_bonding": 3, "is_polar": false, "nearest_neighbours_Å": {"La–Ge": 3.26, "La–In": 3.27}, "neighbours": {"La1": "6 In at 3.27 Å and 2 Ge at 3.40 Å", "La2": "3 Ge at 3.26 Å, 5 In (1 at 3.36, 1 at 3.45 and 3 at 3.57 Å) and 3 La at 3.56 Å", "In": "8 La at 3.27 to 3.57 Å and 3 In at 3.61 Å", "Ge": "8 La (6 at 3.26 and 2 at 3.40 Å) [cube]"}, "lowest_mixture_of_other_formulas": [{"formula": "La4Ge3", "space_group": "I-43d", "share_of_atoms": 0.389, "formation_energy_eV_per_atom": -0.974, "structure_is_by_analogy": true}, {"formula": "LaIn", "space_group": "I4/mmm", "share_of_atoms": 0.389, "formation_energy_eV_per_atom": -0.66, "structure_is_from": "our own calculations"}, {"formula": "La3In5", "space_group": "Cmcm", "share_of_atoms": 0.222, "formation_energy_eV_per_atom": -0.686, "structure_is_by_analogy": true}], "energy_above_that_mixture_meV_per_atom": 107}, "structure": {"cell": {"a": 5.453, "c": 6.806}, "sites": [["La", "1a", 0, 0, 0], ["La", "2d", "1/3", "2/3", 0.3776], ["In", "2d", "1/3", "2/3", 0.871], ["Ge", "1b", 0, 0, 0.5]], "relaxed_in": "r²SCAN", "before_relaxation": {"source": "a calculated one from the Alexandria database", "space_group": "P-3m1", "cell": {"a": 5.462, "c": 6.793}, "sites": [["La", "1a", 0, 0, 0], ["La", "2d", "1/3", "2/3", 0.3714], ["In", "2d", "1/3", "2/3", 0.8663], ["Ge", "1b", 0, 0, 0.5]]}}, "notes_on_the_results": {"notes": ["No lower state came from starting with parallel spins."]}, "run_times": {"relaxation_and_ground_state": ["The learned potential PET-MAD, first guess at the structure, which DFT may not use (6 atoms): 9 s on 4 vCPUs (Intel Xeon).", "r²SCAN single point, 5 runs (6 atoms): from 7 s (240 k-points, light settings) to 12 s (240 k-points, spin-polarised, light settings) on 4 vCPUs (AMD EPYC), summing to 50 s.", "r²SCAN relaxation (6 atoms, 288 k-points, 5 steps): 14 s on 4 vCPUs (AMD EPYC).", "r²SCAN single point with band energies (6 atoms, 288 k-points, bands at 131 k-points): 19 s on 4 vCPUs (AMD EPYC).", "Together these used 6.1 vCPU-minutes."]}}